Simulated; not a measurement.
{"material": "amorphous Hf₄₁Ta₃₇Ge₂₂ oxide", "nominal_atomic_percent": {"Ge": 6.91, "Hf": 12.87, "O": 68.6, "Ta": 11.62}, "how_its_cells_were_made": "The learned potential PET-MAD-S 1.6 cooled 6 melts of about 102 atoms (starting temperature 4200 to 4500 K) at 93 to 99 K/ps, with its pressure corrected to DFT's, to 45% of their starting temperature, and then to 300 K in a few ps. VASP, in r²SCAN+rVV10 without spin, then relaxed each glass's atoms and volume at 0 K. Springs kept the hot anions from pairing. So fast a quench leaves more disorder than a real glass has, and the composition may really crystallise or unmix.", "cell": "Number 5 of 6. One cell's values scatter about the glass's.", "atoms_in_the_cell": {"Ge": 7, "Hf": 13, "O": 70, "Ta": 12}, "structure": {"method": "A learned potential's quench, last relaxed in r²SCAN+rVV10 by our DFT code.", "cubic_cell_side_angstrom": 11.224, "positions_angstrom": {"Ge": [[5.34, 10.26, 4.56], [7.41, 5.35, 0.35], [0.78, 2.76, 4.75], [3.2, 0.13, 2.47], [8.22, 2.38, 0.14], [7.44, 11.21, 2.66], [9.88, 10.01, 7.37]], "Hf": [[1.64, 10.96, 8.83], [0.88, 2.98, 8.13], [6.26, 0.13, 10.53], [0.73, 0.93, 0.29], [8.6, 5.81, 3.53], [10.95, 10.99, 3.27], [3.23, 9.18, 0.01], [8.73, 2.4, 3.6], [4.67, 2.97, 0.6], [9.35, 10.39, 10.8], [3.75, 1.33, 6.02], [10.05, 5.72, 9.83], [8.66, 6.99, 6.34]], "O": [[11.0, 11.22, 9.99], [8.47, 4.07, 10.83], [7.44, 6.66, 4.86], [11.04, 8.86, 2.94], [10.74, 1.76, 4.01], [2.36, 8.95, 9.14], [9.01, 2.22, 1.64], [10.73, 5.68, 0.55], [1.38, 3.75, 3.44], [8.51, 2.2, 5.67], [5.84, 7.18, 9.41], [9.32, 9.34, 8.89], [9.96, 4.26, 3.05], [2.87, 3.02, 7.43], [0.66, 7.62, 6.75], [3.88, 0.03, 4.15], [3.18, 7.12, 6.75], [7.41, 9.53, 10.25], [5.3, 4.61, 8.43], [8.17, 6.63, 10.67], [4.85, 10.05, 10.68], [2.17, 10.84, 10.92], [3.83, 7.01, 0.11], [2.01, 1.66, 5.19], [10.54, 4.13, 8.74], [3.73, 6.78, 3.01], [3.52, 9.75, 1.91], [10.68, 1.82, 7.59], [3.05, 0.28, 7.55], [10.11, 6.8, 4.72], [0.33, 2.85, 0.82], [8.97, 0.05, 3.55], [10.48, 11.1, 1.22], [8.46, 1.04, 10.28], [8.66, 11.16, 6.88], [7.44, 3.99, 4.09], [8.94, 4.93, 6.5], [5.78, 0.14, 5.83], [9.03, 6.75, 8.41], [0.33, 10.34, 7.54], [4.8, 8.73, 5.13], [7.28, 5.41, 2.03], [1.58, 7.98, 0.83], [5.37, 2.11, 7.27], [0.19, 3.68, 6.12], [10.18, 8.58, 0.06], [7.9, 2.55, 8.08], [1.98, 7.79, 4.54], [9.17, 7.18, 2.2], [1.48, 0.47, 2.35], [0.45, 6.68, 9.29], [4.75, 5.54, 4.99], [0.36, 10.14, 4.95], [3.68, 3.93, 10.29], [9.69, 8.79, 6.11], [7.26, 8.19, 7.35], [4.73, 2.75, 4.84], [4.82, 4.0, 2.31], [6.55, 0.1, 8.55], [5.79, 4.87, 11.12], [4.82, 1.68, 9.95], [6.5, 2.13, 0.45], [6.88, 1.52, 3.25], [1.51, 1.76, 9.56], [0.85, 6.3, 2.54], [3.86, 1.41, 1.51], [7.58, 10.85, 0.99], [2.25, 4.73, 1.13], [2.95, 6.01, 8.94], [6.43, 9.91, 3.29]], "Ta": [[10.8, 7.6, 1.48], [1.83, 7.39, 8.2], [7.63, 8.01, 9.14], [9.34, 3.19, 7.05], [0.38, 4.35, 1.93], [3.75, 7.21, 4.98], [0.18, 8.26, 4.96], [4.61, 5.83, 9.81], [5.52, 4.13, 4.01], [7.14, 1.02, 7.12], [4.35, 2.99, 8.63], [2.6, 6.49, 1.59]]}}, "density": {"method": "The volume that VASP's r²SCAN+rVV10 gave after the learned potential's quench.", "known_error": "It was 4% from the measured density (root mean square) in 45 oxide glasses and dense films.", "g_per_cm3": 7.19}, "thermal_conductivity": {"method": "Calculated by the harmonic theory of Allen and Feldman, in r²SCAN+rVV10 without spin, by our plane-wave PAW DFT code. That relaxed the cell's atoms again at its volume, to 0.003 eV/Å, and found its force constants by perturbation theory, at 500 eV and Γ. They were interpolated to 4×4×4 wavevectors, with the long-ranged forces of the Born charges. A mode's diffusivity sums its couplings to the others by the heat flux, and we gave that sum's delta function a Gaussian's standard deviation of 1 meV, which is four spacings of the lower half of the modes. The modes have Bose–Einstein statistics, and the structure is frozen at every temperature. Anharmonicity, the long free paths of sound waves, any electrons' heat and a film's interfaces are left out.", "known_error": "It usually reads low, and it failed its check on films. For about 55 bulk oxide glasses at room temperature, it gave a median 0.8 of the measured value, and 0.65 to 1.1 for eight in ten. About a quarter of those were measured as diffusivities, which we multiplied by our own heat capacities. For 19 oxide and nitride films the median was 0.8 too, but that range was 0.5 to 1.6, and it predicted the changes between one laboratory's films no better than assuming none. In–Zn and In–Ga–Zn oxides read 0.45 to 0.75, and no oxide of Hf or Zr could be checked. Other temperatures are nearly unchecked, and the cold values can be much lower still, as Si₃N₄'s was at 100 K.", "at_300_k_w_per_m_k": 0.67, "along_x_y_and_z_at_300_k_w_per_m_k": [0.635, 0.654, 0.719], "by_temperature_w_per_m_k": {"100 K": 0.358, "150 K": 0.478, "200 K": 0.562, "250 K": 0.624, "300 K": 0.67, "400 K": 0.731, "500 K": 0.767, "600 K": 0.789}}, "dielectric_response": {"method": "Perturbation theory in r²SCAN+rVV10 by our DFT code, on a shifted 2×2×2 mesh, with the ions' part from the harmonic modes at Γ. One soft mode can dominate that part in a cell.", "known_error": "These weren't themselves checked against measurements. In 356 oxide cells both constants were a median 2% above those of a method in VASP, whose static constant erred by about 25% against measured oxides. That one was 1.6 to 1.8 times too high for five of nine films with much La or Zr, and only 0.4 to 0.6 of the four highest measured constants, those of Nb₂O₅, SrTa₂O₆, LaLuO₃ and a bismuth borate.", "electronic_dielectric_constant": 3.84, "static_dielectric_constant": 13.2, "mean_born_charges_e": {"Ge": 3.66, "Hf": 5.07, "O": -2.3, "Ta": 5.77}}, "run_times": ["r²SCAN+rVV10 relaxation, perturbation theory with a field and Allen–Feldman sums in our DFT code (102 atoms): 810 s on 16 vCPUs (AMD EPYC)."]}